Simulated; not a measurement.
{"formula": "BiSbTe", "space_group": "Pnma", "property": "Mössbauer parameters", "of": {"nucleus": "121Sb"}, "method": {"name": "r²SCAN+rVV10", "program": "dft", "known_error": "These runs use's own PAW data, which differ from the ground state's."}, "notes": ["The parameters are for atoms at rest. Velocities are for the γ ray of 37.13 keV. The coupling is eQVzz, for the ground level's tabulated quadrupole moment Q of −543 mb (Stone, IAEA, INDC(NDS)-0833, 2021).", "Spin–orbit coupling is left out, which can move the gradients at and beside Bi, Sb and Te. In our tests it moved some heavy elements' by next to nothing, and Bi's in Bi₂Se₃ by over half."], "caution": "The crystal's structure or ground state is in some doubt; see the notes after the results.", "values": {"sites": {"Sb": {"isomer_shift_mm_per_s": -2.65, "quadrupole_coupling_mm_per_s": 5.43, "Vzz_1e21_V_per_m2": -12.4, "asymmetry": 0.09, "Vzz_axis": "at 62° to its shortest bond (to Sb)"}}}, "structure": {"cell": {"a": 8.396, "b": 4.266, "c": 11.088}, "sites": [["Bi", "4c", 0.1492, 0.25, 0.2235], ["Sb", "4c", 0.1145, 0.25, 0.4924], ["Te", "4c", 0.085, 0.25, 0.8487]], "relaxed_in": "r²SCAN+rVV10", "starting_structure": "a calculated one from the Alexandria database"}, "ground_state": {"method": "r²SCAN+rVV10", "program": "dft", "energy_above_hull_meV_per_atom": 64, "magnetic_order": "none"}, "notes_on_the_results": {"notes": ["By Löwdin's projections in the DFT code, Sb's valence shell holds 1.81 s and 3.20 p electrons, of which the p orbital along the axis of Vzz holds 1.19 electrons, and the two across it 1.01 each on average. These counts move charge from anions to cations, so they compare only between sites with like neighbours, and to about 0.03 electron. In our tests an imbalance of under 0.2 electron followed the gradient poorly. In a few test crystals an s electron was worth about −19 mm/s of shift, and a p electron +1.", "The isomer shift is against InSb, from the density at the nucleus by a straight line that is fitted to the measured shifts of 16 sites. How well it ranks similar crystals hasn't been tested.", "The remaining notes are on the crystal's structure and ground state.", "The ground state's bands, in r²SCAN+rVV10, touch or overlap only slightly, and that functional can close a real gap.", "Spin–orbit coupling takes the ground state's density of states at the Fermi level from 0.02 to 0.05 per eV per atom."]}, "run_times": {"this_property": ["r²SCAN+rVV10 single point with electric field gradients (12 atoms, 520 k-points): 75 s on 4 vCPUs (Intel Xeon).", "r²SCAN+rVV10 single point with electric field gradients on a coarser k-mesh as a check (12 atoms, 240 k-points): 66 s on 4 vCPUs (Intel Xeon).", "r²SCAN+rVV10 single point (12 atoms, 120 k-points): 41 s on 4 vCPUs (AMD EPYC).", "Together these used 12 vCPU-minutes."]}}